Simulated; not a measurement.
{"formula": "SrCN2", "space_group": "Pnma", "property": "quasiparticle band gap", "method": {"name": "G₀W₀ from r²SCAN, without phonons or spin–orbit coupling, but for the values that name the coupling", "program": "dft", "known_error": "In our tests on 44 semiconductors without heavy atoms, none an oxide, G₀W₀ from r²SCAN missed the measured band gap by 0.15 eV on average, and was more often too wide."}, "notes": ["For the gap with spin–orbit coupling, each band edge is moved as the coupling moves it in r²SCAN.", "Excitons absorb light below this gap: by some tens of meV in a covalent semiconductor, by up to several tenths of an eV in an oxide, and by 1 to 4 eV where molecular ions or separate groups, such as NO₂⁻ or VO₄³⁻, hold them.", "The DFT code gives the quasiparticle levels, and our own scripts extrapolate them in plane waves and k-points and interpolate them onto a denser mesh of k-points.", "Coordinates of k are in the reciprocal axes of the conventional cell."], "values": {"band_gap_eV": 5.96, "gap_type": "indirect", "valence_top_at": "zone-boundary point k = (0, 0, 0.5)", "conduction_bottom_at": "Γ", "least_direct_gap_eV": 6.57, "least_direct_gap_at": "Γ", "numerical_error_eV": 0.08, "quasiparticle_weight_at_valence_top": 0.8, "quasiparticle_weight_at_conduction_bottom": 0.86, "gap_between_the_same_states_in_r²SCAN_eV": 4.01, "gap_between_the_same_states_with_bare_exchange_eV": 11.2, "band_gap_with_spin_orbit_eV": 5.96, "least_direct_gap_with_spin_orbit_eV": 6.57}, "structure": {"cell": {"a": 12.448, "b": 3.966, "c": 5.401}, "sites": [["Sr", "4c", 0.1308, 0.25, 0.1131], ["C", "4c", 0.377, 0.25, 0.1143], ["N", "4c", 0.3274, 0.25, 0.9168], ["N", "4c", 0.4234, 0.25, 0.3151]], "relaxed_in": "r²SCAN", "starting_structure": "a calculated one from the Materials Project"}, "ground_state": {"method": "r²SCAN", "program": "dft", "energy_above_hull_meV_per_atom": 0, "band_gap_eV": 4.01, "magnetic_order": "none"}, "notes_on_the_results": {"notes": ["On 30 k-points, with the screening and the empty bands cut off at 100 eV, G₀W₀'s gap is an unconverged 5.48 eV. Extrapolating the mesh, from 16 and 30 points, changes that by 0.00 eV. Extrapolating the basis, by runs with harder PAW files and cutoffs of up to 260 eV on a coarser mesh, and by a remainder that is fitted to higher cutoffs in small cells, changes it by +0.49 eV. The numerical error is about ±0.08 eV, mostly from the basis.", "Spin–orbit coupling changes r²SCAN's gap by under 0.02 eV."]}, "run_times": {"this_property": ["G₀W₀@r²SCAN quasiparticle energies with their ground state, 4 runs (16 atoms): from 17 s (4 k-points, 654 bands, 100 eV screening cutoff) to 65 s (4 k-points, 1,331 bands, 165 eV screening cutoff) on 4 vCPUs (AMD EPYC), summing to 2.8 min.", "G₀W₀@r²SCAN quasiparticle energies with their ground state, 2 runs (16 atoms): 37 s (30 k-points, 654 bands, 100 eV screening cutoff) and 64 s (4 k-points, 2,587 bands, 260 eV screening cutoff) on 16 vCPUs (AMD EPYC).", "r²SCAN single point with band energies (16 atoms, 40 k-points, bands at 15 k-points): 11 s on 4 vCPUs (AMD EPYC).", "r²SCAN+SOC single point with band energies (16 atoms, 40 k-points, with a search for the band edges over many further k-points): 13 s on 16 vCPUs (AMD EPYC).", "Together these used 42 vCPU-minutes."]}}